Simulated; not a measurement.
{"series": "surface segregation, as the dopant changes (its sublattice: cation sites; crystal: AlAs; face: (001)-c(4×4)β; cover: none)", "what_changes": "the dopant", "about": "These values are gathered from the members' own records, and the series may have further members that aren't given here. A pair of members is compared in the methods that have both. The methods disagree on it if two put it in opposite orders, each by more than any stated margin, and it's otherwise too close to tell if one is within that margin. Signs are counted likewise. A percentage is null where the mean size is within the margin. Agreement between methods doesn't show that they're right.", "quantities": [{"quantity": "the segregation energy from a deep layer to the lowest site in the outermost layer of the atoms that it replaces, with any cover left in place, in eV", "methods_and_checks": ["Plane-wave PAW DFT on slabs in the DFT code, with no zero-point terms. The structures were relaxed with r²SCAN+rVV10, and any other method is a single point on those. This sort of step missed our check against measurements. Against 6 measured segregation enthalpies on Si(001) and Ge(001), r²SCAN+rVV10 was off by 0.29 eV on average (53% of their mean size), and too low in 4. On the same structures the error was 0.30 eV (53%) in HSE06-D3(BJ), 0.26 eV (47%) in rev-vdW-DF2, 0.28 eV (51%) in RPBE. Of 9 differences over 0.3 eV between those cases, r²SCAN+rVV10 had the right sign in 8, and was off by 0.39 eV (72%) on average. The references are all one laboratory's, from growth that may not have reached equilibrium, and no compound was checked. RPBE has no dispersion term, so can put a state that dispersion binds, as it does a large adsorbed molecule, far too high. The methods' agreement is therefore also counted without it. "], "members": [{"member": "Ga", "r²SCAN+rVV10": -0.1, "HSE06-D3(BJ)": -0.06, "rev-vdW-DF2": -0.08, "RPBE": -0.07, "ωB97M-V": -0.09}, {"member": "In", "r²SCAN+rVV10": -0.22, "HSE06-D3(BJ)": -0.22, "rev-vdW-DF2": -0.23, "RPBE": -0.24, "ωB97M-V": -0.22}, {"member": "Si", "r²SCAN+rVV10": -1.01, "HSE06-D3(BJ)": -1.01, "rev-vdW-DF2": -0.95, "RPBE": -0.97}, {"member": "Zn", "note": "Its own record lists a doubt. The program warned of one of its states in HSE06-D3(BJ).", "r²SCAN+rVV10": -0.47, "HSE06-D3(BJ)": -0.68, "rev-vdW-DF2": -0.3, "RPBE": -0.37}], "agreement": {"margin": 0.03, "all methods but RPBE": {"on_each_member's_sign": {"agree": 4, "disagree": 0}, "on_each_pair's_order": {"agree": 6, "disagree": 0}}, "all methods": {"on_each_member's_sign": {"agree": 4, "disagree": 0}, "on_each_pair's_order": {"agree": 6, "disagree": 0}}, "HSE06-D3(BJ) against r²SCAN+rVV10": {"on_each_member's_sign": {"agree": 4, "disagree": 0}, "on_each_pair's_order": {"agree": 6, "disagree": 0}, "mean_difference": -0.0425, "mean_absolute_difference_as_percent_of_the_mean_size": 13.9, "mean_absolute_difference_in_changes_between_members_as_percent_of_their_mean_size": 25.2}, "rev-vdW-DF2 against r²SCAN+rVV10": {"on_each_member's_sign": {"agree": 4, "disagree": 0}, "on_each_pair's_order": {"agree": 6, "disagree": 0}, "mean_difference": 0.06, "mean_absolute_difference_as_percent_of_the_mean_size": 14.4, "mean_absolute_difference_in_changes_between_members_as_percent_of_their_mean_size": 19.5}, "ωB97M-V against r²SCAN+rVV10": {"on_each_member's_sign": {"agree": 2, "disagree": 0}, "on_each_pair's_order": {"agree": 1, "disagree": 0}, "mean_difference": 0.005, "mean_absolute_difference_as_percent_of_the_mean_size": 3.1, "mean_absolute_difference_in_changes_between_members_as_percent_of_their_mean_size": 8.3}, "RPBE against r²SCAN+rVV10": {"on_each_member's_sign": {"agree": 4, "disagree": 0}, "on_each_pair's_order": {"agree": 6, "disagree": 0}, "mean_difference": 0.0375, "mean_absolute_difference_as_percent_of_the_mean_size": 10.6, "mean_absolute_difference_in_changes_between_members_as_percent_of_their_mean_size": 12.4}}}, {"quantity": "the segregation energy from a deep layer to the lowest site in the second outermost layer of the atoms that it replaces, with any cover left in place, in eV", "methods_and_checks": ["Plane-wave PAW DFT on slabs in the DFT code, with no zero-point terms. The structures were relaxed with r²SCAN+rVV10, and any other method is a single point on those. This sort of step missed our check against measurements. Against 6 measured segregation enthalpies on Si(001) and Ge(001), r²SCAN+rVV10 was off by 0.29 eV on average (53% of their mean size), and too low in 4. On the same structures the error was 0.30 eV (53%) in HSE06-D3(BJ), 0.26 eV (47%) in rev-vdW-DF2, 0.28 eV (51%) in RPBE. Of 9 differences over 0.3 eV between those cases, r²SCAN+rVV10 had the right sign in 8, and was off by 0.39 eV (72%) on average. The references are all one laboratory's, from growth that may not have reached equilibrium, and no compound was checked. RPBE has no dispersion term, so can put a state that dispersion binds, as it does a large adsorbed molecule, far too high. The methods' agreement is therefore also counted without it. "], "members": [{"member": "Ga", "r²SCAN+rVV10": -0.01, "HSE06-D3(BJ)": 0.0, "rev-vdW-DF2": -0.01, "RPBE": -0.01, "ωB97M-V": 0.0}, {"member": "In", "r²SCAN+rVV10": -0.05, "HSE06-D3(BJ)": -0.04, "rev-vdW-DF2": -0.04, "RPBE": -0.05, "ωB97M-V": -0.04}, {"member": "Si", "r²SCAN+rVV10": -0.42, "HSE06-D3(BJ)": -0.42, "rev-vdW-DF2": -0.42, "RPBE": -0.44}, {"member": "Zn", "note": "Its own record lists a doubt. The program warned of one of its states in HSE06-D3(BJ).", "r²SCAN+rVV10": -0.12, "HSE06-D3(BJ)": -0.16, "rev-vdW-DF2": -0.08, "RPBE": -0.07}], "agreement": {"margin": 0.03, "all methods but RPBE": {"on_each_member's_sign": {"agree": 3, "disagree": 0, "too_close_to_tell": 1}, "on_each_pair's_order": {"agree": 5, "disagree": 0, "too_close_to_tell": 1}}, "all methods": {"on_each_member's_sign": {"agree": 3, "disagree": 0, "too_close_to_tell": 1}, "on_each_pair's_order": {"agree": 4, "disagree": 0, "too_close_to_tell": 2}}, "HSE06-D3(BJ) against r²SCAN+rVV10": {"on_each_member's_sign": {"agree": 3, "disagree": 0, "too_close_to_tell": 1}, "on_each_pair's_order": {"agree": 6, "disagree": 0}, "mean_difference": -0.005, "mean_absolute_difference_as_percent_of_the_mean_size": 10.0, "mean_absolute_difference_in_changes_between_members_as_percent_of_their_mean_size": 12.3}, "rev-vdW-DF2 against r²SCAN+rVV10": {"on_each_member's_sign": {"agree": 3, "disagree": 0, "too_close_to_tell": 1}, "on_each_pair's_order": {"agree": 5, "disagree": 0, "too_close_to_tell": 1}, "mean_difference": 0.0125, "mean_absolute_difference_as_percent_of_the_mean_size": 8.3, "mean_absolute_difference_in_changes_between_members_as_percent_of_their_mean_size": 10.0}, "ωB97M-V against r²SCAN+rVV10": {"on_each_member's_sign": {"agree": 1, "disagree": 0, "too_close_to_tell": 1}, "on_each_pair's_order": {"agree": 1, "disagree": 0}, "mean_difference": 0.01, "mean_absolute_difference_as_percent_of_the_mean_size": 33.3, "mean_absolute_difference_in_changes_between_members_as_percent_of_their_mean_size": 0.0}, "RPBE against r²SCAN+rVV10": {"on_each_member's_sign": {"agree": 3, "disagree": 0, "too_close_to_tell": 1}, "on_each_pair's_order": {"agree": 5, "disagree": 0, "too_close_to_tell": 1}, "mean_difference": 0.0075, "mean_absolute_difference_as_percent_of_the_mean_size": 11.7, "mean_absolute_difference_in_changes_between_members_as_percent_of_their_mean_size": 16.2}}}]}